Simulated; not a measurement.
{"formula": "Li2MgSnBr6", "space_group": "R3", "property": "electric field gradients and quadrupole couplings", "method": {"name": "r²SCAN+rVV10", "program": "dft", "known_error": "In our tests on 74 crystals, 83 quadrupole couplings of various elements lay typically 10% from the measured ones, and within 25% four times in five, though small ones can be far off."}, "notes": ["The gradients are for atoms at rest. Vzz is the tensor's principal value of largest size. A coupling is the size of eQVzz/h, for the isotope's tabulated quadrupole moment Q (Stone, IAEA, INDC(NDS)-0833, 2021). A site's number counts its element's sites in the structure's order.", "Spin–orbit coupling is left out, which can move the gradients at and beside Sn. In our tests it moved some heavy elements' by next to nothing, and Bi's in Bi₂Se₃ by over half.", "The remaining notes are on the crystal's structure and ground state.", "The gap of a halide in r²SCAN+rVV10 is typically 25 to 35% too narrow, by our tests."], "structure": {"cell": {"a": 6.903, "c": 19.032}, "sites": [["Li", "3a", 0, 0, 0], ["Li", "3a", 0, 0, 0.493], ["Mg", "3a", 0, 0, 0.6842], ["Sn", "3a", 0, 0, 0.1904], ["Br", "9b", 0.0014, 0.3353, 0.7541], ["Br", "9b", 0.0145, 0.6313, 0.2608]], "relaxed_in": "r²SCAN+rVV10", "starting_structure": "a calculated one from the Alexandria database"}, "values": {"sites": {"Li1": {"Vzz_1e21_V_per_m2": 0.018, "asymmetry": 0.0, "isotope": "7Li", "quadrupole_coupling_size_MHz": 0.018, "highest_NQR_line_MHz": 0.009}, "Li2": {"Vzz_1e21_V_per_m2": 0.0}, "Mg": {"Vzz_1e21_V_per_m2": 0.062, "asymmetry": 0.0, "isotope": "25Mg", "quadrupole_coupling_size_MHz": 0.298, "highest_NQR_line_MHz": 0.09}, "Sn": {"Vzz_1e21_V_per_m2": 0.98, "asymmetry": 0.0}, "Br1": {"Vzz_1e21_V_per_m2": 14.1, "asymmetry": 0.7, "Vzz_axis": "at 21° to its shortest bond (to Mg)", "isotope": "79Br", "quadrupole_coupling_size_MHz": 105, "highest_NQR_line_MHz": 56.9}, "Br2": {"Vzz_1e21_V_per_m2": 12.9, "asymmetry": 0.57, "Vzz_axis": "at 66° to its shortest bond (to Li)", "isotope": "79Br", "quadrupole_coupling_size_MHz": 96.1, "highest_NQR_line_MHz": 50.6}}}, "ground_state": {"method": "r²SCAN+rVV10", "program": "dft", "energy_above_hull_meV_per_atom": 45, "magnetic_order": "none"}, "notes_on_the_results": {"notes": ["By Löwdin's projections, Br1's p orbital along the axis of Vzz holds 1.79 electrons, and the two across it 1.91 each on average; Br2's p orbital along the axis of Vzz holds 1.77 electrons, and the two across it 1.91 each on average. These counts move charge from anions to cations, so they compare only between sites with like neighbours, and to about 0.03 electron. In our tests an imbalance of under 0.2 electron followed the gradient poorly.", "At Li2, Vzz is under 0.005 in size, and is counted as zero."]}, "run_times": {"this_property": ["r²SCAN+rVV10 single point with electric field gradients (10 atoms, 196 k-points): 62 s on 4 vCPUs (Intel Xeon).", "r²SCAN+rVV10 single point (10 atoms, 196 k-points): 60 s on 4 vCPUs (Intel Xeon).", "Together these used 8.1 vCPU-minutes."]}}